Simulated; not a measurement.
{"formula": "Sc2Ga3Al3", "space_group": "Pmmm", "property": "Bader charges", "method": {"name": "r²SCAN, with Bader's analysis of the density", "program": "our DFT code", "known_error": "In our tests on over 100 crystals, our DFT code's and VASP's mean charges of an element differed by 0.01 e in the median, and by about 0.3 e at most, in perchlorates, where our DFT code's match a calculation with all the electrons."}, "notes": ["Sites are numbered by element in the order of the structure's list, and are given only where an element's atoms differ by 0.05 e or more.", "A Bader charge is not an oxidation state: in a salt it's usually smaller, and in an alloy it also counts how the atoms share the space.", "Our own script averages the atoms' charges, and gives any maximum of the density on a bond between two like atoms of a non-metal or metalloid to those atoms.", "Electrons between the atoms, as in an electride, count as an atom's unless the density has a maximum there."], "values": {"mean_charges_e": {"Sc": 1.32, "Ga": -0.93, "Al": 0.05}, "charges_of_unlike_sites_e": {"Ga1": -0.8, "Ga2": -1.0, "Al1": -0.03, "Al2": 0.19, "Al3": -0.01}, "mean_basin_volumes_Å3": {"Sc": 11.3, "Ga": 20.8, "Al": 16.4}}, "structure": {"cell": {"a": 4.045, "b": 4.075, "c": 8.154}, "sites": [["Sc", "2q", 0, 0, 0.2472], ["Ga", "1b", 0.5, 0, 0], ["Ga", "2t", 0.5, 0.5, 0.2557], ["Al", "1d", 0.5, 0, 0.5], ["Al", "1e", 0, 0.5, 0], ["Al", "1g", 0, 0.5, 0.5]], "relaxed_in": "r²SCAN", "starting_structure": "a calculated one from the Alexandria database"}, "ground_state": {"method": "r²SCAN", "program": "our DFT code", "energy_above_hull_meV_per_atom": 0, "magnetic_order": "none"}, "run_times": {"this_property": ["Our DFT code, r²SCAN single point with Bader charges (8 atoms, 648 k-points): 24 s on 4 vCPUs (AMD EPYC)."]}}